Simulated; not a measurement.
{"formula": "MnCo2", "space_group": "Cmmm", "property": "Bader charges", "method": {"name": "r²SCAN, with Bader's analysis of the density", "program": "our DFT code", "known_error": "In our tests on over 100 crystals, our DFT code's and VASP's mean charges of an element differed by 0.01 e in the median, and by about 0.3 e at most, in perchlorates, where our DFT code's match a calculation with all the electrons."}, "notes": ["Sites are numbered by element in the order of the structure's list, and are given only where an element's atoms differ by 0.05 e or more.", "A Bader charge is not an oxidation state: in a salt it's usually smaller, and in an alloy it also counts how the atoms share the space.", "Our own script averages the atoms' charges, and gives any maximum of the density on a bond between two like atoms of a non-metal or metalloid to those atoms.", "Electrons between the atoms, as in an electride, count as an atom's unless the density has a maximum there.", "The remaining notes are on the crystal's structure and ground state.", "r²SCAN can give a metal moments that are too large, or that the real one lacks, and can choose the wrong order.", "r²SCAN's large moments on Mn made several metals' volumes over 5% too large in our tests."], "caution": "The crystal's structure or ground state is in some doubt; see the notes after the results.", "values": {"mean_charges_e": {"Mn": 0.45, "Co": -0.23}, "charges_of_unlike_sites_e": {"Co1": -0.02, "Co2": -0.19, "Co3": -0.35}, "mean_basin_volumes_Å3": {"Mn": 10.8, "Co": 12.0}}, "structure": {"cell": {"a": 4.044, "b": 12.132, "c": 2.847}, "sites": [["Mn", "4i", 0, 0.331, 0], ["Co", "2a", 0, 0, 0], ["Co", "2c", 0.5, 0, 0.5], ["Co", "4j", 0, 0.16, 0.5]], "relaxed_in": "r²SCAN", "starting_structure": "a calculated one from the Alexandria database"}, "ground_state": {"method": "r²SCAN", "program": "our DFT code", "energy_above_hull_meV_per_atom": 0, "magnetic_order": "ferromagnetic"}, "notes_on_the_results": {"notes": ["The remaining notes are on the crystal's structure and ground state.", "The crystal's relaxation moved far from the starting structure."]}, "run_times": {"this_property": ["Our DFT code, r²SCAN single point with Bader charges (6 atoms, 1,188 k-points, spin-polarised): 1.9 min on 4 vCPUs (Intel Xeon)."]}}